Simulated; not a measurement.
{"material": "amorphous Al₄₀Mg₃₁Si₂₉ oxide", "nominal_atomic_percent": {"Al": 16.06, "Mg": 12.45, "O": 59.84, "Si": 11.65}, "how_its_cells_were_made": "The learned potential PET-MAD-S 1.6 cooled 6 melts of about 100 atoms (starting temperature 3600 to 4200 K) at 80 to 91 K/ps, with its pressure corrected to DFT's, to 45% of their starting temperature, and then to 300 K in a few ps. VASP, in r²SCAN+rVV10 without spin, then relaxed each glass's atoms and volume at 0 K. Springs kept the hot anions from pairing. So fast a quench leaves more disorder than a real glass has, and the composition may really crystallise or unmix.", "cell": "Number 4 of 6. One cell's values scatter about the glass's.", "atoms_in_the_cell": {"Al": 16, "Mg": 13, "O": 61, "Si": 12}, "structure": {"method": "A learned potential's quench, last relaxed in r²SCAN+rVV10 by our DFT code.", "cubic_cell_side_angstrom": 10.618, "positions_angstrom": {"Al": [[5.95, 10.01, 7.21], [2.69, 0.52, 2.4], [8.29, 4.43, 2.21], [0.54, 8.78, 2.49], [6.8, 1.56, 9.13], [4.96, 0.82, 4.63], [3.3, 8.79, 3.72], [1.89, 1.03, 10.01], [8.48, 7.31, 3.55], [0.92, 7.81, 7.79], [8.25, 5.36, 5.66], [1.69, 1.18, 4.88], [3.14, 8.9, 0.37], [8.07, 8.69, 5.73], [6.43, 6.82, 7.45], [6.93, 9.19, 9.99]], "Mg": [[10.39, 5.36, 7.87], [8.77, 2.27, 6.39], [10.58, 9.74, 10.02], [9.53, 2.05, 9.26], [1.08, 6.91, 4.68], [2.74, 3.78, 3.8], [10.53, 1.48, 1.9], [7.83, 0.27, 3.92], [5.01, 4.34, 5.89], [7.77, 4.5, 9.11], [6.13, 9.1, 2.67], [4.31, 6.16, 10.09], [5.11, 4.93, 2.49]], "O": [[1.93, 7.93, 3.1], [9.59, 4.29, 6.18], [9.67, 3.45, 1.61], [3.53, 3.96, 2.03], [10.06, 1.25, 7.56], [5.18, 2.1, 9.27], [4.89, 7.86, 3.68], [2.97, 1.61, 0.76], [10.1, 7.92, 3.53], [0.18, 1.14, 10.47], [9.01, 10.13, 5.99], [1.01, 10.47, 5.79], [2.53, 7.89, 8.28], [7.88, 5.22, 0.64], [5.82, 4.71, 9.13], [3.94, 3.74, 7.53], [3.58, 9.61, 1.94], [6.63, 10.47, 8.76], [1.27, 3.9, 7.08], [4.54, 8.78, 9.93], [2.3, 1.95, 8.59], [7.83, 2.64, 8.19], [3.58, 4.07, 10.1], [6.6, 10.01, 0.93], [2.8, 2.2, 5.87], [4.34, 9.49, 7.33], [9.86, 4.1, 9.57], [7.83, 1.63, 10.58], [6.74, 3.71, 2.75], [4.16, 5.27, 4.25], [0.28, 5.72, 0.95], [2.56, 7.13, 0.27], [2.04, 9.94, 10.13], [8.67, 9.81, 10.34], [6.9, 4.2, 5.41], [4.91, 6.97, 8.34], [0.04, 9.34, 8.0], [1.0, 10.49, 2.41], [6.01, 0.56, 6.0], [0.37, 6.8, 9.22], [5.14, 2.66, 4.56], [7.47, 7.45, 2.04], [0.41, 6.74, 6.56], [3.07, 7.59, 5.28], [8.42, 7.05, 5.38], [1.22, 4.8, 4.54], [6.92, 8.51, 7.05], [2.07, 1.97, 3.27], [3.32, 10.61, 4.24], [0.27, 8.31, 0.78], [7.59, 8.94, 4.06], [8.58, 5.44, 3.6], [8.82, 0.5, 2.18], [0.23, 2.33, 5.1], [5.45, 6.16, 1.04], [7.1, 7.45, 9.99], [7.97, 2.09, 4.56], [5.94, 0.34, 3.32], [7.83, 5.72, 7.51], [5.51, 6.37, 5.97], [1.33, 3.46, 0.49]], "Si": [[10.39, 10.47, 6.83], [6.72, 3.04, 4.26], [4.02, 8.35, 8.39], [2.9, 3.27, 0.76], [4.41, 6.81, 4.86], [8.01, 0.24, 0.83], [4.72, 3.59, 9.01], [0.45, 3.85, 5.58], [0.92, 6.97, 0.14], [6.99, 6.6, 0.76], [10.53, 4.23, 0.45], [2.52, 2.84, 7.31]]}}, "density": {"method": "The volume that VASP's r²SCAN+rVV10 gave after the learned potential's quench.", "known_error": "It was 4% from the measured density (root mean square) in 45 oxide glasses and dense films.", "g_per_cm3": 2.86}, "thermal_conductivity": {"method": "Calculated by the harmonic theory of Allen and Feldman, in r²SCAN+rVV10 without spin, by our plane-wave PAW DFT code. That relaxed the cell's atoms again at its volume, to 0.003 eV/Å, and found its force constants by perturbation theory, at 500 eV and Γ. They were interpolated to 4×4×4 wavevectors, with the long-ranged forces of the Born charges. A mode's diffusivity sums its couplings to the others by the heat flux, and we gave that sum's delta function a Gaussian's standard deviation of 1.4 meV, which is four spacings of the lower half of the modes. The modes have Bose–Einstein statistics, and the structure is frozen at every temperature. Anharmonicity, the long free paths of sound waves, any electrons' heat and a film's interfaces are left out.", "known_error": "It usually reads low, and it failed its check on films. For about 55 bulk oxide glasses at room temperature, it gave a median 0.8 of the measured value, and 0.65 to 1.1 for eight in ten. About a quarter of those were measured as diffusivities, which we multiplied by our own heat capacities. For 19 oxide and nitride films the median was 0.8 too, but that range was 0.5 to 1.6, and it predicted the changes between one laboratory's films no better than assuming none. In–Zn and In–Ga–Zn oxides read 0.45 to 0.75, and no oxide of Hf or Zr could be checked. Other temperatures are nearly unchecked, and the cold values can be much lower still, as Si₃N₄'s was at 100 K.", "cautions": ["Some of these results are doubtful; see the notes after them."], "at_300_k_w_per_m_k": 1.21, "along_x_y_and_z_at_300_k_w_per_m_k": [1.2, 1.21, 1.21], "by_temperature_w_per_m_k": {"100 K": 0.548, "150 K": 0.802, "200 K": 0.984, "250 K": 1.11, "300 K": 1.21, "400 K": 1.33, "500 K": 1.39, "600 K": 1.44}, "notes_on_the_results": {"cautions": ["In this cell, some interpolated modes away from Γ are imaginary, and are left out.", "In this cell, halving or doubling the Gaussian changes the value at 100 K by 15%."]}}, "dielectric_response": {"method": "Perturbation theory in r²SCAN+rVV10 by our DFT code, on a shifted 2×2×2 mesh, with the ions' part from the harmonic modes at Γ. One soft mode can dominate that part in a cell.", "known_error": "These weren't themselves checked against measurements. In 356 oxide cells both constants were a median 2% above those of a method in VASP, whose static constant erred by about 25% against measured oxides. That one was 1.6 to 1.8 times too high for five of nine films with much La or Zr, and only 0.4 to 0.6 of the four highest measured constants, those of Nb₂O₅, SrTa₂O₆, LaLuO₃ and a bismuth borate.", "electronic_dielectric_constant": 2.62, "static_dielectric_constant": 8.93, "mean_born_charges_e": {"Al": 2.67, "Mg": 2.06, "O": -1.74, "Si": 3.05}}, "run_times": ["r²SCAN+rVV10 relaxation, perturbation theory with a field and Allen–Feldman sums in our DFT code (102 atoms): 712 s on 16 vCPUs (Intel Xeon)."]}